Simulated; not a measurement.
{"material": "TiB₂ on c-BN(001)", "family": "contacts to nitride semiconductors", "design": {"semiconductor": "c-BN", "face": "(001)", "contact": "TiB2"}, "name": "TiB₂ on c-BN(001)", "semiconductor": "c-BN", "semiconductor_face": "(001)", "contact": "TiB2", "contact_structure": "AlB₂ type", "contact_space_group": "P6/mmm", "spin": "none, so any magnetic order is left out", "terminating_element": null, "segregated_element": null, "method": "Periodic cells of alternating semiconductor and contact, each with two interfaces and its own orientation of the contact, which takes the strain. The learned potential PET-MAD chose each cell's endings and arrangement. Our DFT code then relaxed all but the semiconductor's middle in r²SCAN (PAW, 480 eV). A barrier joins r²SCAN's Fermi level to the bulk's HSE06 band edges through the electrostatic potential in that middle, with spin–orbit coupling in the valence edge. It and the interface energy are means of the cell's two interfaces. The interface energy is against the bulk semiconductor and the strained contact, whose strain energy is the learned potential's, at the chemical potentials given, which are in the middle of any range that is left free, and against the pure element for any added atoms. That with no reservoir has each cell at the potentials that favour it least, of those that the two crystals allow. A relaxation has settled once its forces are under 0.12 eV/Å and the next step promises under 0.03 eV, or once they are under 0.35 eV/Å and two steps have gained under 0.03 eV.", "check_against_measurements": {"summary": "This method failed its comparison with measurements on such contacts. Against published electron barriers of 13 contacts on GaN and AlN, it was 1.16 eV off (root mean square), though studies of n-type and p-type layers differ by more than that among themselves. Within one study, the difference between two contacts was 1.00 eV off, which is worse than the 0.42 eV of predicting none. AlGaN₂, BN, most compounds and interface energies are unchecked. That comparison came before the search was made to favour stoichiometric faces, and a rerun of most of its cases was still worse than predicting none. The calculated gaps of GaN and AlN are 3.15 and 5.61 eV, against a measured 3.43 (Liu et al., MRS Proceedings) and 6.02 (Physical Review B 82, 075208, 2010). So these values are this method's, and aren't known to be a real contact's.", "properties": {}}, "notes": ["every interface is clean and at 0 K; the search lets the outer 3 to 4 Å of each crystal mix, which for a reactive metal can take up most or all of the contact, as that may be only 11 Å thick", "the search is short and can miss the lowest arrangement, and the barriers have no image lowering or band bending", "the k-mesh is shifted to leave out the zone's centre, so states at a band's very edge aren't sampled; a negative barrier means that the Fermi level lies in the band, and its size is rough", "VASP supplied the band edges' small steps from the k-mesh to the true extrema, and the spin–orbit shift", "in choosing the cells, any more or less N than a stoichiometric face has was priced at whichever end of the semiconductor's range of chemical potentials favours it least"], "electron_barrier_eV": 2.52, "hole_barrier_eV": 3.26, "hse06_band_gap_eV": 5.78, "interface_energy_J_per_m2": 3.44, "interface_energy_with_no_reservoir_J_per_m2": 5.72, "values_are": "means over the cells", "cells_without_a_result": 0, "barrier_standard_error_eV": 0.41, "barrier_standard_error_is": "from the difference between a cell's two interfaces", "chemical_potentials_against_the_elements_eV": {"B": -0.84, "N": -1.8, "Ti": -1.68}, "cells": [{"contact_face": "(0001)", "contact_strains_percent": [1.4, -2.5], "area_angstrom2": 39.2, "formula": "B100N63Ti25", "electron_barrier_eV": 2.21, "hole_barrier_eV": 3.57, "interface_energy_J_per_m2": 3.47, "rough_electron_barriers_at_the_semiconductors_upper_and_lower_faces_from_the_field_in_its_middle_eV": [1.42, 3.0], "k_mesh": [6, 4, 1], "largest_force_eV_per_angstrom": 0.287, "relaxation_settled": true, "thickest_mixed_layer_angstrom": 0.0, "contact_atoms": 65, "contact_atoms_over_3.6_angstrom_from_the_semiconductors": 35, "structure_from_the_learned_potential": {"lattice_angstrom": [[-5.11, 0.0, 0.0], [-2.555, -7.665, 0.0], [-2.389, -2.048, 33.811]], "species": ["Ti", "Ti", "Ti", "Ti", "Ti", "B", "B", "B", "B", "B", "B", "B", "B", "B", "B", "Ti", "Ti", "Ti", "Ti", "Ti", "N", "N", "N", "N", "B", "B", "B", "B", "B", "B", "N", "N", "N", "N", "N", "N", "B", "B", "B", "B", "B", "B", "N", "N", "N", "N", "N", "N", "B", "B", "B", "B", "B", "B", "N", "N", "N", "N", "N", "N", "B", "B", "B", "B", "B", "B", "N", "N", "N", "N", "N", "N", "B", "B", "B", "B", "B", "B", "N", "N", "N", "N", "N", "N", "B", "B", "B", "B", "B", "B", "N", "N", "N", "N", "N", "N", "B", "B", "B", "B", "B", "B", "N", "N", "N", "N", "N", "N", "B", "B", "B", "B", "B", "B", "N", "N", "N", "N", "N", "N", "B", "B", "B", "B", "B", "B", "N", "N", "N", "N", "N", "N", "B", "B", "B", "B", "B", "B", "N", "N", "N", "N", "N", "Ti", "Ti", "Ti", "Ti", "Ti", "B", "B", "B", "B", "B", "B", "B", "B", "B", "B", "Ti", "Ti", "Ti", "Ti", "Ti", "B", "B", "B", "B", "B", "B", "B", "B", "B", "B", "Ti", "Ti", "Ti", "Ti", "Ti", "B", "B", "B", "B", "B", "B", "B", "B", "B", "B"], "cartesian_positions_angstrom": [[-4.862, -5.107, -12.69], [-2.308, -6.649, -12.685], [-2.308, -3.563, -12.685], [-4.854, -2.037, -12.669], [-2.299, -0.511, -12.668], [-6.58, -5.106, -11.148], [-3.157, -5.106, -11.135], [-3.996, -0.508, -11.091], [-1.441, -2.039, -11.091], [-5.721, -6.65, -11.067], [-5.721, -3.562, -11.068], [-4.001, -6.646, -11.058], [-4.002, -3.566, -11.058], [-0.592, -0.513, -11.041], [-3.147, -2.034, -11.04], [-4.887, -5.105, -9.622], [-2.272, -6.584, -9.451], [-2.274, -3.628, -9.451], [-4.835, -1.956, -9.436], [-2.282, -0.593, -9.436], [-6.361, -5.106, -8.168], [-3.708, -5.106, -8.125], [-1.319, -2.363, -8.116], [-3.878, -0.184, -8.118], [-5.084, -5.104, -7.267], [-2.501, -5.107, -7.25], [-2.697, -0.03, -7.172], [-5.252, -2.515, -7.168], [-2.43, -2.514, -7.153], [-4.984, -0.038, -7.151], [-5.098, -6.392, -6.357], [-5.099, -3.818, -6.353], [-2.534, -3.819, -6.323], [-2.535, -6.4, -6.326], [-5.138, -1.275, -6.277], [-2.584, -1.274, -6.285], [-3.825, -3.822, -5.424], [-3.824, -6.395, -5.423], [-6.375, -6.385, -5.402], [-6.376, -3.833, -5.399], [-1.291, -1.264, -5.369], [-3.841, -1.286, -5.367], [-3.832, -5.107, -4.539], [-6.379, -5.111, -4.523], [-1.275, -2.554, -4.509], [-3.834, 0.005, -4.507], [-3.836, -2.562, -4.51], [-3.837, -7.657, -4.508], [-5.103, -5.109, -3.618], [-5.108, -2.559, -3.603], [-2.555, -5.11, -3.621], [-2.556, -2.559, -3.605], [-2.555, 0.004, -3.603], [-0.002, 0.005, -3.602], [-5.11, -3.832, -2.71], [-5.11, -1.278, -2.71], [-2.555, -3.832, -2.71], [-2.555, -1.278, -2.71], [-5.11, -6.387, -2.71], [-2.555, -6.387, -2.71], [-3.832, -6.387, -1.807], [-3.832, -3.832, -1.807], [-6.387, -6.387, -1.807], [-1.278, -3.832, -1.807], [-1.278, -1.278, -1.807], [-3.832, -1.278, -1.807], [-3.832, -5.11, -0.903], [-3.832, -2.555, -0.903], [-6.387, -5.11, -0.903], [-1.278, -2.555, -0.903], [-1.278, 0.0, -0.903], [-3.832, 0.0, -0.903], [0.0, 0.0, 0.0], [-2.555, -5.11, 0.0], [-2.555, 0.0, 0.0], [-5.11, -5.11, 0.0], [-5.11, -2.555, 0.0], [-2.555, -2.555, 0.0], [-2.555, -6.387, 0.903], [-2.555, -3.832, 0.903], [-5.11, -6.387, 0.903], [-5.11, -3.832, 0.903], [-5.11, -1.278, 0.903], [-2.555, -1.278, 0.903], [-3.832, -1.278, 1.807], [-6.387, -6.387, 1.807], [-1.278, -1.278, 1.807], [-3.832, -6.387, 1.807], [-3.832, -3.832, 1.807], [-1.278, -3.832, 1.807], [-3.832, 0.0, 2.71], [-6.387, -5.11, 2.71], [-1.278, 0.0, 2.71], [-3.832, -5.11, 2.71], [-3.832, -2.555, 2.71], [-1.278, -2.555, 2.71], [-2.554, -2.554, 3.596], [-2.555, 0.003, 3.596], [-5.11, -2.552, 3.595], [0.001, -0.0, 3.597], [-2.554, -5.106, 3.595], [-5.109, -5.107, 3.595], [-5.108, -6.385, 4.507], [-5.11, -3.83, 4.502], [-2.556, -3.83, 4.507], [-2.554, -1.276, 4.505], [-5.11, -1.278, 4.509], [-2.553, -6.385, 4.506], [-6.386, -6.383, 5.392], [-1.275, -3.828, 5.391], [-3.83, -1.282, 5.392], [-3.83, -6.387, 5.392], [-3.834, -3.821, 5.39], [-1.277, -1.283, 5.394], [-6.387, -5.105, 6.313], [-3.835, 0.0, 6.308], [-1.277, -0.003, 6.309], [-3.833, -5.105, 6.308], [-1.277, -2.558, 6.31], [-3.832, -2.553, 6.312], [-5.107, -0.011, 7.173], [-5.106, -5.09, 7.174], [-2.558, -5.084, 7.173], [-2.559, -0.017, 7.171], [-2.549, -2.551, 7.183], [-5.113, -2.552, 7.184], [-5.111, -6.393, 8.115], [-2.55, -1.279, 8.12], [-2.553, -6.374, 8.116], [-5.107, -1.273, 8.122], [-2.548, -3.822, 8.122], [-5.108, -3.829, 8.128], [-3.83, -6.629, 8.898], [-6.384, -6.145, 8.906], [-3.826, -3.886, 8.924], [-3.827, -1.227, 8.92], [-1.269, -3.8, 9.101], [-1.267, -1.305, 9.094], [-3.79, -7.536, 9.981], [-6.345, -5.248, 9.989], [-1.238, -2.552, 10.003], [-3.811, -4.1, 10.29], [-3.809, -1.013, 10.288], [-7.282, -7.212, 11.432], [-4.727, -5.564, 11.435], [-4.695, -2.557, 11.454], [-2.155, -4.069, 11.47], [-2.154, -1.044, 11.471], [-5.558, -7.155, 13.016], [-3.003, -5.622, 13.017], [-5.55, -4.088, 13.042], [-0.44, -1.024, 13.043], [-3.848, -7.151, 13.046], [-6.403, -5.626, 13.047], [-2.998, -2.556, 13.05], [-1.286, -2.556, 13.078], [-3.846, -1.023, 13.099], [-3.846, -4.089, 13.099], [-4.699, -5.626, 14.652], [-7.254, -7.151, 14.652], [-2.138, -1.02, 14.66], [-2.138, -4.092, 14.66], [-4.698, -2.556, 14.666], [-2.996, -5.621, 16.281], [-5.55, -4.09, 16.284], [-2.995, -2.556, 16.285], [-0.44, -1.022, 16.284], [-5.552, -7.155, 16.28], [-6.396, -5.622, 16.282], [-3.84, -4.089, 16.285], [-1.286, -2.556, 16.287], [-3.841, -1.022, 16.285], [-3.841, -7.154, 16.282], [-7.25, -7.154, 17.892], [-4.695, -5.621, 17.893], [-2.14, -4.089, 17.896], [-4.694, -2.556, 17.896], [-2.14, -1.023, 17.894], [-2.995, -5.62, 19.505], [-5.549, -4.087, 19.507], [-2.994, -2.556, 19.507], [-0.44, -1.023, 19.505], [-5.55, -7.154, 19.499], [-6.395, -5.621, 19.505], [-3.838, -4.088, 19.505], [-1.283, -2.556, 19.505], [-3.84, -1.023, 19.505], [-3.841, -7.154, 19.5]]}, "structure_relaxed_in_r2scan": {"lattice_angstrom": [[-5.11, 0.0, 0.0], [-2.555, -7.665, 0.0], [-2.443, -2.056, 33.875]], "species": ["Ti", "Ti", "Ti", "Ti", "Ti", "B", "B", "B", "B", "B", "B", "B", "B", "B", "B", "Ti", "Ti", "Ti", "Ti", "Ti", "N", "N", "N", "N", "B", "B", "B", "B", "B", "B", "N", "N", "N", "N", "N", "N", "B", "B", "B", "B", "B", "B", "N", "N", "N", "N", "N", "N", "B", "B", "B", "B", "B", "B", "N", "N", "N", "N", "N", "N", "B", "B", "B", "B", "B", "B", "N", "N", "N", "N", "N", "N", "B", "B", "B", "B", "B", "B", "N", "N", "N", "N", "N", "N", "B", "B", "B", "B", "B", "B", "N", "N", "N", "N", "N", "N", "B", "B", "B", "B", "B", "B", "N", "N", "N", "N", "N", "N", "B", "B", "B", "B", "B", "B", "N", "N", "N", "N", "N", "N", "B", "B", "B", "B", "B", "B", "N", "N", "N", "N", "N", "N", "B", "B", "B", "B", "B", "B", "N", "N", "N", "N", "N", "Ti", "Ti", "Ti", "Ti", "Ti", "B", "B", "B", "B", "B", "B", "B", "B", "B", "B", "Ti", "Ti", "Ti", "Ti", "Ti", "B", "B", "B", "B", "B", "B", "B", "B", "B", "B", "Ti", "Ti", "Ti", "Ti", "Ti", "B", "B", "B", "B", "B", "B", "B", "B", "B", "B"], "cartesian_positions_angstrom": [[-4.818, -5.107, -12.725], [-2.265, -6.649, -12.724], [-2.264, -3.566, -12.725], [-4.81, -2.037, -12.713], [-2.254, -0.513, -12.714], [-6.531, -5.109, -11.189], [-3.116, -5.107, -11.14], [-3.953, -0.505, -11.11], [-1.398, -2.045, -11.112], [-5.676, -6.652, -11.1], [-5.676, -3.563, -11.1], [-3.955, -6.65, -11.09], [-3.955, -3.565, -11.09], [-0.553, -0.514, -11.054], [-3.108, -2.035, -11.051], [-4.837, -5.106, -9.644], [-2.216, -6.584, -9.506], [-2.215, -3.634, -9.506], [-4.813, -1.972, -9.444], [-2.256, -0.577, -9.444], [-6.371, -5.11, -8.191], [-3.748, -5.11, -8.099], [-1.316, -2.368, -8.133], [-3.87, -0.189, -8.135], [-5.084, -5.112, -7.276], [-2.51, -5.11, -7.273], [-2.638, -0.024, -7.202], [-5.192, -2.529, -7.204], [-2.431, -2.509, -7.161], [-4.986, -0.045, -7.162], [-5.106, -6.402, -6.345], [-5.107, -3.82, -6.348], [-2.537, -3.808, -6.333], [-2.539, -6.411, -6.331], [-5.133, -1.279, -6.29], [-2.576, -1.274, -6.29], [-3.827, -3.818, -5.447], [-3.827, -6.395, -5.443], [-6.376, -6.389, -5.429], [-6.376, -3.835, -5.43], [-1.286, -1.271, -5.389], [-3.841, -1.286, -5.391], [-3.83, -5.104, -4.537], [-6.383, -5.111, -4.524], [-1.278, -2.563, -4.509], [-3.833, 0.002, -4.508], [-3.836, -2.558, -4.504], [-3.836, -7.661, -4.507], [-5.108, -5.11, -3.625], [-5.113, -2.558, -3.612], [-2.553, -5.11, -3.627], [-2.554, -2.559, -3.612], [-2.557, 0.003, -3.613], [-0.001, 0.004, -3.613], [-5.11, -3.832, -2.71], [-5.11, -1.278, -2.71], [-2.555, -3.832, -2.71], [-2.555, -1.278, -2.71], [-5.11, -6.387, -2.71], [-2.555, -6.387, -2.71], [-3.832, -6.387, -1.807], [-3.832, -3.832, -1.807], [-6.387, -6.387, -1.807], [-1.278, -3.832, -1.807], [-1.278, -1.278, -1.807], [-3.832, -1.278, -1.807], [-3.832, -5.11, -0.903], [-3.832, -2.555, -0.903], [-6.387, -5.11, -0.903], [-1.278, -2.555, -0.903], [-1.278, 0.0, -0.903], [-3.832, 0.0, -0.903], [0.0, 0.0, 0.0], [-2.555, -5.11, 0.0], [-2.555, 0.0, 0.0], [-5.11, -5.11, 0.0], [-5.11, -2.555, 0.0], [-2.555, -2.555, 0.0], [-2.555, -6.387, 0.903], [-2.555, -3.832, 0.903], [-5.11, -6.387, 0.903], [-5.11, -3.832, 0.903], [-5.11, -1.278, 0.903], [-2.555, -1.278, 0.903], [-3.832, -1.278, 1.807], [-6.387, -6.387, 1.807], [-1.278, -1.278, 1.807], [-3.832, -6.387, 1.807], [-3.832, -3.832, 1.807], [-1.278, -3.832, 1.807], [-3.832, 0.0, 2.71], [-6.387, -5.11, 2.71], [-1.278, 0.0, 2.71], [-3.832, -5.11, 2.71], [-3.832, -2.555, 2.71], [-1.278, -2.555, 2.71], [-2.555, -2.557, 3.61], [-2.555, 0.002, 3.611], [-5.11, -2.555, 3.611], [-0.0, 0.002, 3.61], [-2.555, -5.113, 3.611], [-5.11, -5.108, 3.611], [-5.109, -6.385, 4.524], [-5.112, -3.83, 4.523], [-2.556, -3.834, 4.52], [-2.557, -1.278, 4.518], [-5.111, -1.276, 4.52], [-2.557, -6.388, 4.528], [-6.387, -6.391, 5.417], [-1.279, -3.826, 5.418], [-3.833, -1.289, 5.416], [-3.834, -6.388, 5.419], [-3.834, -3.826, 5.416], [-1.279, -1.28, 5.415], [-6.389, -5.108, 6.323], [-3.837, -0.009, 6.324], [-1.278, -0.003, 6.329], [-3.836, -5.106, 6.324], [-1.272, -2.552, 6.33], [-3.834, -2.558, 6.334], [-5.108, -0.017, 7.221], [-5.11, -5.097, 7.216], [-2.561, -5.09, 7.214], [-2.563, -0.022, 7.216], [-2.546, -2.558, 7.238], [-5.112, -2.557, 7.244], [-5.117, -6.4, 8.135], [-2.55, -1.283, 8.143], [-2.566, -6.376, 8.137], [-5.105, -1.274, 8.149], [-2.55, -3.832, 8.145], [-5.103, -3.841, 8.146], [-3.843, -6.609, 8.952], [-6.396, -6.169, 8.947], [-3.827, -3.89, 8.964], [-3.828, -1.226, 8.964], [-1.263, -3.813, 9.143], [-1.266, -1.305, 9.143], [-3.79, -7.531, 10.002], [-6.342, -5.249, 9.999], [-1.236, -2.558, 10.02], [-3.802, -4.114, 10.312], [-3.802, -1.005, 10.312], [-7.284, -7.224, 11.469], [-4.727, -5.565, 11.466], [-4.704, -2.561, 11.467], [-2.167, -4.077, 11.508], [-2.165, -1.051, 11.506], [-5.564, -7.161, 13.042], [-3.008, -5.63, 13.043], [-5.555, -4.094, 13.06], [-0.446, -1.032, 13.061], [-3.853, -7.159, 13.075], [-6.408, -5.631, 13.075], [-3.01, -2.563, 13.076], [-1.29, -2.562, 13.104], [-3.85, -1.029, 13.114], [-3.85, -4.095, 13.114], [-4.703, -5.632, 14.684], [-7.257, -7.161, 14.684], [-2.145, -1.026, 14.688], [-2.144, -4.101, 14.688], [-4.704, -2.565, 14.7], [-3.003, -5.63, 16.302], [-5.557, -4.098, 16.305], [-3.001, -2.564, 16.305], [-0.447, -1.03, 16.305], [-5.558, -7.162, 16.302], [-6.401, -5.63, 16.305], [-3.846, -4.097, 16.307], [-1.291, -2.564, 16.308], [-3.846, -1.029, 16.306], [-3.846, -7.162, 16.306], [-7.256, -7.163, 17.918], [-4.702, -5.63, 17.919], [-2.146, -4.096, 17.918], [-4.701, -2.565, 17.919], [-2.147, -1.032, 17.918], [-3.003, -5.629, 19.536], [-5.556, -4.096, 19.539], [-3.001, -2.565, 19.54], [-0.448, -1.032, 19.536], [-5.558, -7.162, 19.536], [-6.402, -5.628, 19.531], [-3.844, -4.097, 19.536], [-1.289, -2.565, 19.536], [-3.847, -1.032, 19.533], [-3.847, -7.163, 19.528]]}}, {"contact_face": "(0001)", "contact_strains_percent": [-2.5, -3.5], "area_angstrom2": 52.2, "formula": "B128N76Ti35", "electron_barrier_eV": 2.84, "hole_barrier_eV": 2.95, "interface_energy_J_per_m2": 3.41, "rough_electron_barriers_at_the_semiconductors_upper_and_lower_faces_from_the_field_in_its_middle_eV": [2.58, 3.09], "k_mesh": [6, 4, 1], "largest_force_eV_per_angstrom": 0.267, "relaxation_settled": true, "thickest_mixed_layer_angstrom": 0.0, "contact_atoms": 91, "contact_atoms_over_3.6_angstrom_from_the_semiconductors": 50, "structure_from_the_learned_potential": {"lattice_angstrom": [[-5.11, 0.0, 0.0], [-2.555, -10.22, 0.0], [-0.997, 0.615, 32.096]], "species": ["Ti", "Ti", "Ti", "Ti", "Ti", "Ti", "Ti", "B", "B", "B", "B", "B", "B", "B", "B", "B", "B", "B", "B", "B", "B", "Ti", "Ti", "Ti", "Ti", "Ti", "Ti", "Ti", "N", "N", "N", "N", "N", "N", "B", "B", "B", "B", "B", "B", "B", "B", "N", "N", "N", "N", "N", "N", "N", "N", "B", "B", "B", "B", "B", "B", "B", "B", "N", "N", "N", "N", "N", "N", "N", "N", "B", "B", "B", "B", "B", "B", "B", "B", "N", "N", "N", "N", "N", "N", "N", "N", "B", "B", "B", "B", "B", "B", "B", "B", "N", "N", "N", "N", "N", "N", "N", "N", "B", "B", "B", "B", "B", "B", "B", "B", "N", "N", "N", "N", "N", "N", "N", "N", "B", "B", "B", "B", "B", "B", "B", "B", "N", "N", "N", "N", "N", "N", "N", "N", "B", "B", "B", "B", "B", "B", "B", "B", "N", "N", "N", "N", "N", "N", "N", "N", "B", "B", "B", "B", "B", "B", "B", "B", "N", "N", "N", "N", "N", "N", "N", "N", "B", "B", "B", "B", "B", "B", "B", "B", "N", "N", "N", "N", "N", "N", "Ti", "Ti", "Ti", "Ti", "Ti", "Ti", "Ti", "B", "B", "B", "B", "B", "B", "B", "B", "B", "B", "B", "B", "B", "B", "Ti", "Ti", "Ti", "Ti", "Ti", "Ti", "Ti", "B", "B", "B", "B", "B", "B", "B", "B", "B", "B", "B", "B", "B", "B", "Ti", "Ti", "Ti", "Ti", "Ti", "Ti", "Ti", "B", "B", "B", "B", "B", "B", "B", "B", "B", "B", "B", "B", "B", "B"], "cartesian_positions_angstrom": [[-4.955, -6.39, -12.791], [-2.397, -7.864, -12.766], [-2.397, -4.917, -12.766], [-4.949, -9.327, -12.757], [-4.949, -3.453, -12.756], [-2.385, -2.002, -12.738], [-4.94, -0.558, -12.738], [-4.116, -4.93, -11.193], [-4.116, -7.85, -11.193], [-5.796, -7.848, -11.189], [-5.797, -4.932, -11.188], [-3.268, -6.39, -11.174], [-6.652, -6.39, -11.166], [-1.526, -0.551, -11.12], [-4.081, -2.01, -11.12], [-3.243, -9.316, -11.115], [-3.244, -3.464, -11.116], [-1.532, -3.463, -11.106], [-6.64, -9.317, -11.104], [-3.221, -0.554, -11.078], [-0.666, -2.006, -11.077], [-2.414, -4.94, -9.644], [-2.413, -7.837, -9.644], [-4.905, -9.225, -9.452], [-4.909, -3.555, -9.451], [-4.978, -6.388, -9.456], [-2.342, -1.944, -9.443], [-4.898, -0.619, -9.443], [-3.828, -7.743, -8.177], [-3.828, -5.036, -8.176], [-6.274, -5.027, -8.159], [-6.273, -7.755, -8.158], [-3.906, -2.334, -8.114], [-1.355, -0.228, -8.114], [-2.527, -5.085, -7.278], [-2.529, -7.69, -7.281], [-5.067, -7.698, -7.252], [-5.069, -5.082, -7.252], [-0.171, -0.045, -7.171], [-2.726, -2.509, -7.168], [-4.996, -2.507, -7.14], [-2.44, -0.053, -7.138], [-2.529, -6.39, -6.377], [-2.556, -3.809, -6.352], [-2.559, -8.966, -6.354], [-5.079, -6.392, -6.337], [-5.104, -8.976, -6.313], [-5.098, -3.807, -6.313], [-5.161, -1.277, -6.27], [-2.599, -1.28, -6.266], [-3.814, -6.388, -5.447], [-6.367, -6.39, -5.45], [-6.392, -8.961, -5.424], [-1.278, -3.821, -5.426], [-3.825, -3.827, -5.401], [-3.828, -8.945, -5.397], [-1.304, -1.291, -5.353], [-3.86, -1.267, -5.358], [-6.383, -5.11, -4.536], [-6.389, -7.674, -4.536], [-3.821, -5.112, -4.53], [-3.821, -7.662, -4.527], [-3.838, -2.557, -4.5], [-1.286, -2.568, -4.5], [-1.285, -0.001, -4.503], [-6.398, -10.215, -4.5], [-5.113, -10.212, -3.601], [-5.109, -7.659, -3.618], [-5.106, -5.114, -3.615], [-2.563, -10.212, -3.601], [-2.55, -7.66, -3.611], [-2.547, -5.113, -3.613], [-2.56, -2.561, -3.598], [-5.113, -2.563, -3.598], [-5.11, -8.942, -2.71], [-5.11, -6.387, -2.71], [-5.11, -3.832, -2.71], [-2.555, -8.942, -2.71], [-2.555, -6.387, -2.71], [-2.555, -3.832, -2.71], [-2.555, -1.278, -2.71], [-5.11, -1.278, -2.71], [-1.278, -1.278, -1.807], [-3.832, -8.942, -1.807], [-3.832, -6.387, -1.807], [-3.832, -1.278, -1.807], [-6.387, -8.942, -1.807], [-6.387, -6.387, -1.807], [-1.278, -3.832, -1.807], [-3.832, -3.832, -1.807], [-1.278, 0.0, -0.903], [-3.832, -7.665, -0.903], [-3.832, -5.11, -0.903], [-3.832, 0.0, -0.903], [-6.387, -7.665, -0.903], [-6.387, -5.11, -0.903], [-1.278, -2.555, -0.903], [-3.832, -2.555, -0.903], [-5.11, -2.555, 0.0], [0.0, 0.0, 0.0], [-2.555, -7.665, 0.0], [-2.555, -2.555, 0.0], [-2.555, 0.0, 0.0], [-5.11, -7.665, 0.0], [-5.11, -5.11, 0.0], [-2.555, -5.11, 0.0], [-5.11, -1.278, 0.903], [-2.555, -8.942, 0.903], [-2.555, -6.387, 0.903], [-2.555, -1.278, 0.903], [-5.11, -8.942, 0.903], [-5.11, -6.387, 0.903], [-5.11, -3.832, 0.903], [-2.555, -3.832, 0.903], [-3.832, -3.832, 1.807], [-3.832, -1.278, 1.807], [-6.387, -8.942, 1.807], [-1.278, -3.832, 1.807], [-1.278, -1.278, 1.807], [-3.832, -8.942, 1.807], [-3.832, -6.387, 1.807], [-6.387, -6.387, 1.807], [-3.832, -2.555, 2.71], [-3.832, 0.0, 2.71], [-6.387, -7.665, 2.71], [-1.278, -2.555, 2.71], [-1.278, 0.0, 2.71], [-3.832, -7.665, 2.71], [-3.832, -5.11, 2.71], [-6.387, -5.11, 2.71], [-2.557, -5.106, 3.588], [-2.554, -2.549, 3.597], [-2.553, -0.006, 3.61], [-5.108, -5.107, 3.584], [-5.11, -2.546, 3.594], [0.002, -0.008, 3.617], [-2.552, -7.669, 3.591], [-5.111, -7.665, 3.592], [-5.115, -6.387, 4.484], [-5.116, -3.816, 4.485], [-2.559, -3.826, 4.496], [-2.558, -6.39, 4.491], [-2.546, -8.942, 4.516], [-5.104, -8.942, 4.515], [-2.552, -1.286, 4.529], [-5.106, -1.295, 4.539], [-3.841, -3.82, 5.366], [-6.39, -6.375, 5.366], [-3.838, -6.382, 5.363], [-1.28, -3.813, 5.367], [-3.817, -8.94, 5.397], [-6.384, -8.932, 5.403], [-3.818, -1.303, 5.439], [-1.284, -1.305, 5.431], [-6.381, -5.099, 6.25], [-3.861, -5.121, 6.253], [-3.82, -7.65, 6.307], [-6.382, -7.635, 6.316], [-1.262, -0.003, 6.327], [-6.383, -10.212, 6.341], [-3.827, -2.609, 6.369], [-1.292, -2.602, 6.369], [-5.12, -4.878, 7.024], [-5.095, -7.547, 7.086], [-2.539, -0.001, 7.103], [-2.57, -4.977, 7.166], [-5.111, -2.541, 7.259], [-2.57, -3.026, 7.283], [-2.54, -7.588, 7.283], [-7.653, -10.196, 7.305], [-2.504, -6.131, 8.147], [-5.078, -4.032, 8.165], [-5.066, -1.31, 8.191], [-2.508, -8.844, 8.189], [-5.065, -7.231, 8.431], [-5.066, -10.171, 8.484], [-3.337, -4.283, 9.411], [-5.978, -5.79, 9.535], [-0.841, -2.816, 9.58], [-3.404, -1.381, 9.583], [-3.402, -7.263, 9.596], [-5.96, -8.715, 9.607], [-3.407, -10.166, 9.627], [-4.239, -5.765, 11.137], [-1.686, -4.316, 11.148], [-4.242, -2.866, 11.155], [-5.094, -4.316, 11.169], [-2.546, -2.862, 11.172], [-2.544, -5.766, 11.175], [-6.797, -7.232, 11.188], [-1.692, -1.397, 11.205], [-6.796, -10.163, 11.21], [-4.248, -8.698, 11.214], [-5.097, -1.402, 11.23], [-2.543, -8.697, 11.24], [-5.1, -7.231, 11.241], [-5.101, -10.16, 11.27], [-0.838, -2.868, 12.805], [-5.948, -5.763, 12.807], [-3.392, -4.316, 12.806], [-3.391, -7.222, 12.819], [-3.394, -1.412, 12.822], [-3.39, -10.16, 12.834], [-5.95, -8.691, 12.835], [-6.797, -7.232, 14.453], [-4.242, -5.773, 14.448], [-1.687, -4.315, 14.448], [-6.797, -10.158, 14.456], [-4.242, -8.694, 14.456], [-4.242, -2.858, 14.45], [-1.687, -1.399, 14.454], [-5.096, -7.233, 14.455], [-2.542, -5.773, 14.45], [-5.096, -4.315, 14.449], [-5.096, -10.158, 14.458], [-2.542, -8.695, 14.458], [-2.541, -2.858, 14.45], [-5.097, -1.399, 14.456], [-5.946, -8.698, 16.078], [-3.392, -7.236, 16.075], [-5.947, -5.773, 16.073], [-3.39, -1.397, 16.079], [-3.39, -10.158, 16.079], [-3.392, -4.313, 16.074], [-0.836, -2.854, 16.077], [-6.798, -7.238, 17.692], [-4.242, -5.775, 17.692], [-1.688, -4.312, 17.692], [-6.794, -10.158, 17.704], [-4.24, -8.699, 17.7], [-4.24, -2.852, 17.701], [-1.684, -1.394, 17.704], [-5.096, -7.239, 17.693], [-2.543, -5.775, 17.693], [-5.096, -4.311, 17.693], [-5.093, -10.158, 17.702], [-2.54, -8.699, 17.701], [-2.54, -2.852, 17.702], [-5.093, -1.394, 17.702]]}, "structure_relaxed_in_r2scan": {"lattice_angstrom": [[-5.11, 0.0, 0.0], [-2.555, -10.22, 0.0], [-1.058, 0.621, 32.146]], "species": ["Ti", "Ti", "Ti", "Ti", "Ti", "Ti", "Ti", "B", "B", "B", "B", "B", "B", "B", "B", "B", "B", "B", "B", "B", "B", "Ti", "Ti", "Ti", "Ti", "Ti", "Ti", "Ti", "N", "N", "N", "N", "N", "N", "B", "B", "B", "B", "B", "B", "B", "B", "N", "N", "N", "N", "N", "N", "N", "N", "B", "B", "B", "B", "B", "B", "B", "B", "N", "N", "N", "N", "N", "N", "N", "N", "B", "B", "B", "B", "B", "B", "B", "B", "N", "N", "N", "N", "N", "N", "N", "N", "B", "B", "B", "B", "B", "B", "B", "B", "N", "N", "N", "N", "N", "N", "N", "N", "B", "B", "B", "B", "B", "B", "B", "B", "N", "N", "N", "N", "N", "N", "N", "N", "B", "B", "B", "B", "B", "B", "B", "B", "N", "N", "N", "N", "N", "N", "N", "N", "B", "B", "B", "B", "B", "B", "B", "B", "N", "N", "N", "N", "N", "N", "N", "N", "B", "B", "B", "B", "B", "B", "B", "B", "N", "N", "N", "N", "N", "N", "N", "N", "B", "B", "B", "B", "B", "B", "B", "B", "N", "N", "N", "N", "N", "N", "Ti", "Ti", "Ti", "Ti", "Ti", "Ti", "Ti", "B", "B", "B", "B", "B", "B", "B", "B", "B", "B", "B", "B", "B", "B", "Ti", "Ti", "Ti", "Ti", "Ti", "Ti", "Ti", "B", "B", "B", "B", "B", "B", "B", "B", "B", "B", "B", "B", "B", "B", "Ti", "Ti", "Ti", "Ti", "Ti", "Ti", "Ti", "B", "B", "B", "B", "B", "B", "B", "B", "B", "B", "B", "B", "B", "B"], "cartesian_positions_angstrom": [[-4.908, -6.383, -12.806], [-2.351, -7.858, -12.79], [-2.352, -4.91, -12.79], [-4.906, -9.315, -12.771], [-4.906, -3.453, -12.771], [-2.34, -1.997, -12.757], [-4.894, -0.552, -12.758], [-4.066, -4.924, -11.208], [-4.066, -7.844, -11.208], [-5.756, -7.846, -11.187], [-5.756, -4.923, -11.186], [-3.221, -6.384, -11.178], [-6.603, -6.385, -11.18], [-1.487, -0.541, -11.122], [-4.042, -2.009, -11.122], [-3.198, -9.312, -11.125], [-3.199, -3.456, -11.124], [-1.49, -3.455, -11.113], [-6.599, -9.313, -11.112], [-3.183, -0.548, -11.07], [-0.629, -2.001, -11.07], [-2.356, -4.945, -9.65], [-2.356, -7.823, -9.649], [-4.852, -9.22, -9.492], [-4.852, -3.55, -9.491], [-4.884, -6.384, -9.536], [-2.332, -1.958, -9.442], [-4.887, -0.591, -9.446], [-3.825, -7.734, -8.186], [-3.826, -5.036, -8.186], [-6.305, -5.016, -8.125], [-6.304, -7.755, -8.125], [-3.9, -2.336, -8.118], [-1.346, -0.216, -8.119], [-2.527, -5.078, -7.275], [-2.529, -7.7, -7.274], [-5.069, -7.695, -7.265], [-5.071, -5.078, -7.266], [-0.11, -0.035, -7.184], [-2.663, -2.515, -7.183], [-4.968, -2.5, -7.114], [-2.411, -0.051, -7.113], [-2.542, -6.39, -6.371], [-2.562, -3.806, -6.338], [-2.561, -8.97, -6.332], [-5.084, -6.386, -6.34], [-5.099, -8.977, -6.313], [-5.096, -3.796, -6.315], [-5.141, -1.27, -6.268], [-2.582, -1.279, -6.266], [-3.82, -6.389, -5.455], [-6.374, -6.389, -5.466], [-6.387, -8.964, -5.427], [-1.277, -3.822, -5.434], [-3.822, -3.832, -5.407], [-3.825, -8.95, -5.405], [-1.288, -1.297, -5.364], [-3.844, -1.274, -5.368], [-6.385, -5.111, -4.536], [-6.385, -7.669, -4.538], [-3.826, -5.114, -4.523], [-3.823, -7.667, -4.526], [-3.835, -2.559, -4.494], [-1.286, -2.568, -4.494], [-1.28, -0.008, -4.498], [-6.394, -10.225, -4.498], [-5.111, -10.215, -3.601], [-5.107, -7.663, -3.626], [-5.11, -5.112, -3.624], [-2.558, -10.216, -3.601], [-2.55, -7.663, -3.624], [-2.55, -5.112, -3.623], [-2.559, -2.56, -3.598], [-5.112, -2.56, -3.601], [-5.11, -8.942, -2.71], [-5.11, -6.387, -2.71], [-5.11, -3.832, -2.71], [-2.555, -8.942, -2.71], [-2.555, -6.387, -2.71], [-2.555, -3.832, -2.71], [-2.555, -1.278, -2.71], [-5.11, -1.278, -2.71], [-1.278, -1.278, -1.807], [-3.832, -8.942, -1.807], [-3.832, -6.387, -1.807], [-3.832, -1.278, -1.807], [-6.387, -8.942, -1.807], [-6.387, -6.387, -1.807], [-1.278, -3.832, -1.807], [-3.832, -3.832, -1.807], [-1.278, 0.0, -0.903], [-3.832, -7.665, -0.903], [-3.832, -5.11, -0.903], [-3.832, 0.0, -0.903], [-6.387, -7.665, -0.903], [-6.387, -5.11, -0.903], [-1.278, -2.555, -0.903], [-3.832, -2.555, -0.903], [-5.11, -2.555, 0.0], [0.0, 0.0, 0.0], [-2.555, -7.665, 0.0], [-2.555, -2.555, 0.0], [-2.555, 0.0, 0.0], [-5.11, -7.665, 0.0], [-5.11, -5.11, 0.0], [-2.555, -5.11, 0.0], [-5.11, -1.278, 0.903], [-2.555, -8.942, 0.903], [-2.555, -6.387, 0.903], [-2.555, -1.278, 0.903], [-5.11, -8.942, 0.903], [-5.11, -6.387, 0.903], [-5.11, -3.832, 0.903], [-2.555, -3.832, 0.903], [-3.832, -3.832, 1.807], [-3.832, -1.278, 1.807], [-6.387, -8.942, 1.807], [-1.278, -3.832, 1.807], [-1.278, -1.278, 1.807], [-3.832, -8.942, 1.807], [-3.832, -6.387, 1.807], [-6.387, -6.387, 1.807], [-3.832, -2.555, 2.71], [-3.832, 0.0, 2.71], [-6.387, -7.665, 2.71], [-1.278, -2.555, 2.71], [-1.278, 0.0, 2.71], [-3.832, -7.665, 2.71], [-3.832, -5.11, 2.71], [-6.387, -5.11, 2.71], [-2.556, -5.104, 3.606], [-2.556, -2.55, 3.611], [-2.554, -0.013, 3.62], [-5.111, -5.108, 3.602], [-5.11, -2.554, 3.609], [0.001, -0.011, 3.624], [-2.554, -7.668, 3.61], [-5.11, -7.67, 3.607], [-5.112, -6.391, 4.5], [-5.115, -3.821, 4.498], [-2.556, -3.822, 4.51], [-2.555, -6.385, 4.506], [-2.546, -8.947, 4.528], [-5.1, -8.948, 4.524], [-2.552, -1.289, 4.544], [-5.104, -1.298, 4.549], [-3.843, -3.811, 5.394], [-6.39, -6.37, 5.397], [-3.834, -6.384, 5.395], [-1.276, -3.806, 5.399], [-3.816, -8.944, 5.427], [-6.382, -8.947, 5.424], [-3.82, -1.304, 5.465], [-1.281, -1.301, 5.463], [-6.375, -5.09, 6.279], [-3.85, -5.117, 6.273], [-3.823, -7.652, 6.329], [-6.382, -7.64, 6.317], [-1.26, -0.002, 6.349], [-6.376, -10.221, 6.352], [-3.826, -2.598, 6.381], [-1.279, -2.593, 6.385], [-5.11, -4.892, 7.055], [-5.106, -7.55, 7.111], [-2.539, -0.008, 7.133], [-2.564, -4.981, 7.183], [-5.098, -2.544, 7.277], [-2.568, -2.957, 7.329], [-2.531, -7.59, 7.309], [-7.641, -10.192, 7.333], [-2.511, -6.134, 8.16], [-5.07, -4.016, 8.168], [-5.06, -1.307, 8.201], [-2.504, -8.842, 8.2], [-5.073, -7.214, 8.442], [-5.076, -10.137, 8.499], [-3.362, -4.294, 9.442], [-5.983, -5.794, 9.566], [-0.85, -2.806, 9.589], [-3.413, -1.354, 9.587], [-3.423, -7.244, 9.623], [-5.97, -8.7, 9.616], [-3.417, -10.146, 9.648], [-4.253, -5.752, 11.15], [-1.701, -4.303, 11.141], [-4.253, -2.852, 11.144], [-5.112, -4.302, 11.182], [-2.559, -2.848, 11.173], [-2.557, -5.756, 11.196], [-6.809, -7.219, 11.19], [-1.707, -1.383, 11.198], [-6.808, -10.149, 11.203], [-4.262, -8.683, 11.214], [-5.111, -1.389, 11.238], [-2.555, -8.685, 11.254], [-5.111, -7.216, 11.249], [-5.111, -10.145, 11.271], [-0.852, -2.852, 12.816], [-5.962, -5.755, 12.826], [-3.406, -4.3, 12.82], [-3.402, -7.213, 12.837], [-3.408, -1.393, 12.84], [-3.402, -10.146, 12.852], [-5.961, -8.682, 12.856], [-6.811, -7.22, 14.469], [-4.256, -5.76, 14.46], [-1.701, -4.302, 14.461], [-6.811, -10.144, 14.473], [-4.256, -8.682, 14.472], [-4.256, -2.844, 14.461], [-1.701, -1.386, 14.469], [-5.11, -7.22, 14.476], [-2.556, -5.76, 14.467], [-5.111, -4.302, 14.467], [-5.11, -10.145, 14.478], [-2.556, -8.682, 14.479], [-2.556, -2.844, 14.467], [-5.11, -1.386, 14.475], [-5.96, -8.684, 16.104], [-3.405, -7.223, 16.097], [-5.962, -5.76, 16.095], [-3.405, -1.382, 16.103], [-3.405, -10.147, 16.106], [-3.406, -4.298, 16.095], [-0.851, -2.842, 16.099], [-6.813, -7.226, 17.728], [-4.258, -5.762, 17.724], [-1.703, -4.299, 17.728], [-6.809, -10.144, 17.742], [-4.256, -8.687, 17.735], [-4.256, -2.839, 17.734], [-1.699, -1.382, 17.742], [-5.111, -7.226, 17.726], [-2.558, -5.762, 17.725], [-5.111, -4.299, 17.726], [-5.108, -10.144, 17.741], [-2.556, -8.687, 17.734], [-2.556, -2.838, 17.733], [-5.108, -1.382, 17.741]]}}], "notes_on_the_results": {"notes": ["the search could add or remove atoms at the chemical potentials given, as if from a reservoir, and the interface energy includes what that gained; had the two crystals been their only source, with pure elements left over, the same cells would give 5.72 J/m², or less if those elements reacted in turn"]}, "run_times": ["structure search with the learned potential PET-MAD, 3 runs (188 to 239 atoms): 1,075 to 1,394 s each on 16 vCPUs (AMD EPYC).", "r²SCAN relaxation in our DFT code, 2 runs (188 to 239 atoms): 272 to 932 s each on 16 vCPUs (AMD EPYC).", "r²SCAN single point in our DFT code (188 atoms): 621 s on 16 vCPUs (AMD EPYC).", "r²SCAN single point in our DFT code (239 atoms): 207 s on 16 vCPUs (AMD EPYC)."]}